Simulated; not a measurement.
{"title": "SiHSiH₃(g) + H* → SiH₂(SiH₃)*, at a surface Si atom on H-covered Si(111)", "sort": "insertion in a surface bond", "process": "epitaxy on Si from the vapour, or its doping, pretreatment or contamination", "equation": "SiHSiH₃(g) + H* → SiH₂(SiH₃)*", "surface": "H-covered Si(111): unreconstructed. Each dangling bond bears H. The site is a surface Si atom. In the equation, * marks a group on the surface.", "molecules": ["silylsilylene"], "series": [{"series": "insertion in a surface bond, as the reaction changes (crystal: Si; face: (111); cover of the other sites: H; at a surface Si atom)", "what_changes": "the reaction", "here": "SiHSiH₃(g) + H* → SiH₂(SiH₃)*"}, {"series": "insertion in a surface bond, as the face changes (reaction: SiHSiH₃(g) + H* → SiH₂(SiH₃)*; crystal: Si; cover of the other sites: H)", "what_changes": "the face", "here": "(111), at a surface Si atom"}, {"series": "insertion in a surface bond, as the crystal changes (reaction: SiHSiH₃(g) + H* → SiH₂(SiH₃)*; face: (111); cover of the other sites: H)", "what_changes": "the crystal", "here": "Si, at a surface Si atom"}], "method": {"slab": "The slab has 8 atomic layers, and was built at the bulk's r²SCAN+rVV10 lattice constants. Its lowest two layers are held, as is the underside's ending of H. The top's reconstruction and cover were chosen, and weren't tested against others. For this record DFT relaxed all but the 27 held atoms of the slab's 90 (Si₇₂H₁₈), in a periodic cell of 11.53 by 11.53 Å at 120° (1.15 nm²) that is 32.5 Å high.", "dft": "Plane-wave PAW DFT in our DFT code, with a cutoff of 510 eV (around which the plane waves fade out), a 2×2 mesh of k-points shifted from Γ by 0.5 and 0.5 of a step, Gaussian smearing of 0.02 eV and a dipole correction. Each gas is one molecule in a box, at the same cutoff. Structures were converged on r²SCAN+rVV10's own forces, to 0.03 eV/Å unless a doubt says otherwise, by our optimiser, in which a learned potential only chooses the next point. Each energy is then a single point with a search for lower electronic states, magnetic ones included. The values in HSE06-D3(BJ), rev-vdW-DF2, RPBE and ωB97M-V are such single points on r²SCAN+rVV10's structures, and not those methods' own minima or saddles. RPBE has no dispersion term, so can put a state that dispersion binds, as it does a large adsorbed molecule, far too high.", "search": "Paths were searched with the potential PET-MAD (PET-MAD-S 1.6, learned from r²SCAN without spin), with D3(BJ) added. From 1 choice of reacting atoms it relaxed 80 poses with the bonds half made, tried to climb from 16 of them to saddles, and drove the bonds from 10 other starts, and found 4 paths, repeats included. One of the lowest paths was then tried in DFT. A lower path, or another reaction altogether, may exist. Any barrier between the gas and the path's start wasn't searched for in DFT.", "clusters": "A value “on a cluster” is the slab's in ωB97M-V, plus the named method's less ωB97M-V's on H14Si6, which is cut from each structure around the reacting atoms, with H on its 9 cut bonds. A gas is its own cluster. Those runs are our DFT code's, all-electron and scalar-relativistic, with the functionals in x2c-TZVPPall with added diffuse functions, and with no counterpoise correction. CCSD(T) is on restricted Hartree–Fock orbitals, with a frozen core and frozen natural orbitals, in x2c-TZVPPall, and MP2 adds the step to x2c-QZVPPall with diffuse functions, without extrapolating. Whatever the cluster leaves out, such as most of a molecule's binding by dispersion, stays the hybrid's. As a test of the cut, the change from r²SCAN+rVV10 to ωB97M-V in the reaction energy differs by 0.11 eV between cluster and slab, or 3% of that value.", "zero_point_terms": "They are harmonic, from the vibrations of 11 atoms at and around the reacting bonds, with all the others held. Each is for r²SCAN+rVV10's own states, and needn't suit a method whose value is between others."}, "known_errors": ["This sort of step hasn't been checked against measurements. Where 17 of our saddles' energies from the gas were set against experiments, mostly for small molecules on silicon and metals, r²SCAN+rVV10 was off by 0.38 eV on average (70% of their mean size), and too low in 16. On the same structures the error was 0.30 eV (55%) in rev-vdW-DF2, 0.28 eV (51%) in RPBE.", "In 94 random steps of this kind, a second search with two to four times the tries found a path more than 0.1 eV lower, or one with no barrier, in 6, where barriers averaged 1.0 eV. Six slower ones hadn't ended, and neither search can find a mechanism that wasn't among its routes.", "On our structures, mostly of non-metals, VASP's single points repeated 133 of r²SCAN+rVV10's barriers to 0.008 eV on average (1% of their mean size), and 159 reaction energies to 0.012 eV (1%). A finer k-mesh moved such values by under 0.01 eV on average (under 1%), and by 0.17 eV at most.", "Energies are electronic ones, extrapolated to no smearing, with no zero-point, thermal or entropy terms and no spin–orbit coupling. They hold for this slab and coverage, and the slab's size wasn't varied for this case."], "doubts": ["Some of these results are doubtful; see the notes after them."], "reacting_bonds": {"site_and_mechanism": "the Si atom enters the Si–H bond", "bonds_to_form": ["Si91–Si5", "Si91–H89"], "bonds_to_break": ["Si5–H89"]}, "outcome": "No barrier was found along this path. DFT followed it downhill to the reacted state. It starts 0.16 eV below the reactants apart, with the gas's nearest atom 3.0 Å from one of the surface's.", "values": [{"quantity": "barrier from the path's start to its end", "definition": "No saddle was found, in r²SCAN+rVV10. The other methods didn't test that.", "eV": {"r²SCAN+rVV10": 0.0}}, {"quantity": "reaction energy", "definition": "The energy of the path's end less that of the reactants apart. It's negative where the step releases energy. The product is the minimum in which this path ends, and may not be the lowest.", "eV": {"r²SCAN+rVV10": -3.01, "CCSD(T) on a cluster": -2.88, "HSE06-D3(BJ)": -3.17, "rev-vdW-DF2": -2.81, "RPBE": -2.28, "ωB97M-V": -2.8}, "agreement": "The slab's 4 methods with dispersion agree on the sign, and span 0.37 eV, or 12% of r²SCAN+rVV10's value. RPBE, without dispersion, has the same sign as r²SCAN+rVV10.", "zero_point_term_to_add_eV": {"r²SCAN+rVV10": 0.12}}], "states": {"about": "All of these are r²SCAN+rVV10's, unless a key names another method. An atom's number is its place in the cell, and a bonded neighbour is any atom within about 1.3 times the sum of the covalent radii, which at a saddle can be a mere contact. Energies count from the surface before the step, with any arriving gas far away. Stiff vibrations are the harmonic ones above 1300 cm⁻¹, of the atoms around the reacting bonds alone. Bader's charges are left out where their basins were doubtful, and on a slab with covalent bonds between like atoms, where their signs can mislead. Löwdin's are on another scale, and are too positive by the electrons that their orbitals miss, as their mean shows. A slab's gap and edges are those of the whole thin slab at its k-points, surface states and underside included, so they aren't the material's own. Those points omit Γ, so they can overstate even the slab's gap, and serve only to compare states. Where a molecule has no bound empty level, its LUMO is a state of its box. The dipole is the whole cell's, and is positive where its positive end is on top.", "in_order": [{"state": "the surface before the step", "is": "a minimum", "lengths_Å": {"Si5–H89": 1.5}, "stiff_vibrations_per_cm": [2144], "bonded_neighbours_Å": {"Si5": "H89 1.50, Si18 2.35, Si17 2.35, Si14 2.35", "H89": "Si5 1.50"}, "loewdin_charges_e": {"Si5": 0.15, "H89": -0.05, "mean of all atoms": 0.04}, "gap_eV": {"r²SCAN+rVV10": 1.26, "HSE06-D3(BJ)": 1.67}, "band_edges_from_the_vacuum_eV": {"r²SCAN+rVV10": {"highest_filled": -4.99, "lowest_empty": -3.74}, "HSE06-D3(BJ)": {"highest_filled": -5.22, "lowest_empty": -3.54}}, "dipole_e_Å": 0.0}, {"state": "the arriving gas", "is": "a molecule of Si₂H₄", "stiff_vibrations_per_cm": [2036, 2134, 2197, 2212], "bonded_neighbours_Å": {"Si91": "H96 1.52, Si92 2.36"}, "loewdin_charges_e": {"Si91": 0.19, "mean of all atoms": 0.05}, "homo_lumo_gap_eV": {"r²SCAN+rVV10": 2.18, "HSE06-D3(BJ)": 2.6}}, {"state": "the path's start", "is": "no minimum, but the point from which DFT's free relaxation began, as the potential's search placed it", "energy_eV": -0.16, "lengths_Å": {"Si91–Si5": 4.35, "Si91–H89": 2.96, "Si5–H89": 1.51}}, {"state": "the path's end", "is": "a minimum", "energy_eV": -3.01, "lengths_Å": {"Si91–Si5": 2.35, "Si91–H89": 1.49, "Si5–H89": 3.13}, "stiff_vibrations_per_cm": [2176, 2184, 2203, 2220, 2227], "bonded_neighbours_Å": {"Si5": "Si18 2.35, Si91 2.35, Si17 2.35, Si14 2.35", "H89": "Si91 1.49", "Si91": "H89 1.49, H96 1.49, Si92 2.34, Si5 2.35"}, "loewdin_charges_e": {"Si5": 0.02, "H89": -0.06, "Si91": 0.23, "mean of all atoms": 0.04}, "gap_eV": {"r²SCAN+rVV10": 1.26, "HSE06-D3(BJ)": 1.67}, "dipole_e_Å": 0.0}]}, "structures": {"about": "Positions in Å of the reacting groups and the atoms that hold them, with the vacuum along +z. The slab is periodic in its plane, so two bonded atoms may be printed a cell apart. The minima and saddles are r²SCAN+rVV10's.", "the path's start": "Si5 1.94 5.55 17.68; Si14 1.93 3.33 16.92; Si17 0.01 6.66 16.92; Si18 3.86 6.66 16.91; H89 1.96 5.56 19.19; Si91 3.17 4.83 21.78; Si92 3.82 6.39 23.43; H93 5.19 6.96 23.34; H94 2.88 7.48 23.84; H95 3.83 5.39 24.55; H96 1.75 4.96 22.31", "the path's end": "Si5 1.93 5.55 17.69; Si14 1.93 3.34 16.90; Si17 0.00 6.65 16.91; Si18 3.85 6.66 16.91; H89 0.43 5.10 20.40; Si91 1.84 5.37 20.04; Si92 2.61 7.18 21.32; H93 4.08 7.33 21.17; H94 1.95 8.45 20.92; H95 2.29 6.90 22.74; H96 2.64 4.18 20.43"}, "notes_on_the_results": {"doubts": ["The single point of the arriving gas has a force of 0.20 eV/Å, where the run that made its structure had 0.01."]}, "run_times": ["relaxations with the learned potential PET-MAD and D3(BJ) (90 atoms): 19 s on 8 vCPUs (AMD EPYC).", "search for the step's paths with the learned potential PET-MAD and D3(BJ) (96 atoms): 2,073 s on 16 vCPUs (AMD EPYC).", "r²SCAN+rVV10 relaxation in our DFT code, with the learned potential PET-MAD choosing the steps, 2 runs (90 to 96 atoms): 46 to 104 s each on 16 vCPUs (AMD EPYC).", "r²SCAN+rVV10 single point in our DFT code, with a search for lower electronic states, 4 runs (90 to 96 atoms): 74 to 516 s each on 16 vCPUs (AMD EPYC, Intel Xeon).", "r²SCAN+rVV10 relaxation of a molecule in our DFT code, with the learned potential PET-MAD choosing the steps (6 atoms): 49 s on 8 vCPUs (AMD EPYC).", "r²SCAN+rVV10 single point of a molecule in our DFT code, with a search for lower electronic states (6 atoms): 43 s on 8 vCPUs (AMD EPYC).", "r²SCAN+rVV10 search for saddles and their ends in our DFT code, with the learned potential PET-MAD choosing the steps (96 atoms): 286 s on 16 vCPUs (AMD EPYC).", "rev-vdW-DF2 single point of a molecule in our DFT code, with a search for lower electronic states (6 atoms): 20 s on 8 vCPUs (AMD EPYC).", "RPBE single point of a molecule in our DFT code, with a search for lower electronic states (6 atoms): 13 s on 8 vCPUs (AMD EPYC).", "HSE06-D3(BJ) single point of a molecule in our DFT code, with a search for lower electronic states (6 atoms): 22 s on 8 vCPUs (AMD EPYC).", "ωB97M-V single point of a molecule in our DFT code, with a search for lower electronic states (6 atoms): 44 s on 8 vCPUs (AMD EPYC).", "rev-vdW-DF2 single point in our DFT code, with a search for lower electronic states, 2 runs (90 to 96 atoms): 67 to 159 s each on 16 vCPUs (AMD EPYC, Intel Xeon).", "RPBE single point in our DFT code, with a search for lower electronic states, 2 runs (90 to 96 atoms): 50 to 184 s each on 16 vCPUs (AMD EPYC, Intel Xeon).", "HSE06-D3(BJ) single point in our DFT code, with a search for lower electronic states (90 atoms): 16 s on one H200.", "ωB97M-V single point in our DFT code, with a search for lower electronic states (90 atoms): 55 s on one H200.", "HSE06-D3(BJ) single point in our DFT code, with a search for lower electronic states (96 atoms): 290 s on 16 vCPUs (AMD EPYC).", "ωB97M-V single point in our DFT code, with a search for lower electronic states (96 atoms): 1,469 s on 16 vCPUs (AMD EPYC).", "r²SCAN+rVV10 force constants by finite differences in our DFT code, 2 runs (90 to 96 atoms): 388 to 2,119 s each on 16 vCPUs (AMD EPYC, Intel Xeon).", "r²SCAN+rVV10 force constants by finite differences in our DFT code (6 atoms): 69 s on 8 vCPUs (AMD EPYC).", "single points of a molecule or a capped cluster in HSE06-D3(BJ), ωB97M-V, r²SCAN+rVV10, in a triple-zeta basis, in our DFT code, 3 runs (6 to 20 atoms): 4 to 28 s each on 8 vCPUs (AMD EPYC, AMD EPYC 9755).", "CCSD(T) of a molecule or a capped cluster in a triple-zeta basis, with MP2 in a quadruple-zeta one, in our DFT code, 2 runs (6 to 14 atoms): 6 to 63 s each on 8 vCPUs (AMD EPYC).", "CCSD(T) of a molecule or a capped cluster in a triple-zeta basis, with MP2 in a quadruple-zeta one, in our DFT code (20 atoms): 198 s on 16 vCPUs (Intel Xeon)."]}